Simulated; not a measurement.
{"formula": "K2C5O9N8", "space_group": "P-1", "property": "orbital make-up of the electronic states", "method": {"name": "r²SCAN, with Löwdin's projections of the states", "program": "our DFT code", "known_error": "In our tests on 61 crystals, our DFT code and VASP agreed within 0.05 eV on a centre and 1 point on a share nine times in ten, but another choice of orbitals often changes a share by 10 to 60% of itself, and typically moves a centre by 0.1 eV, or by 0.3 for an early metal's d and 0.7 for a metal's p."}, "notes": ["Our DFT code projects the states on free atoms' orbitals, made orthogonal by Löwdin's method, and our own script averages over energy, so counts and shares are approximate.", "A shell's centre is the mean energy of the middle 80% of its filled states, over all its element's atoms, and its marks are the means around their 10% and 90% points. Its count includes its share of the bonds, so a formally empty shell has one too.", "Energies are from the valence-band top, and states are counted down to −12 eV, or −17 for K 3p. A shell may have gaps between its marks, so its centre is a mean and needn't be a level. Weight in a distant band can pull a mark far out, and the centre too.", "The shares of the highest filled and the lowest empty state are means over any states that are degenerate with them. Those within 0.3 eV can differ, since a flatter band nearby can outweigh that state.", "The rest of the states lies in shells that aren't named, such as most elements' outer s, or in no orbital, as between the atoms. Most metals' empty p shells aren't projected on, so their neighbours' counts and shares take in part of that weight.", "The remaining notes are on the crystal's structure and ground state.", "The gap in r²SCAN is typically 20 to 30% too narrow, by our tests."], "caution": "Some of these results are doubtful; see the notes after them.", "structure": {"cell": {"a": 7.305, "b": 7.602, "c": 12.692, "alpha": 96.14, "beta": 95.22, "gamma": 117.52}, "sites": [["K", "2i", 0.0193, 0.1979, 0.3212], ["K", "2i", 0.176, 0.82, 0.0293], ["C", "2i", 0.2843, 0.3479, 0.6369], ["C", "2i", 0.2957, 0.3863, 0.75], ["C", "2i", 0.4139, 0.2926, 0.5764], ["C", "2i", 0.4247, 0.3741, 0.8392], ["C", "2i", 0.4751, 0.8017, 0.5515], ["O", "2i", 0.0433, 0.4266, 0.66], ["O", "2i", 0.0841, 0.4854, 0.8428], ["O", "2i", 0.1425, 0.1037, 0.8701], ["O", "2i", 0.2441, 0.4829, 0.0636], ["O", "2i", 0.2622, 0.989, 0.2681], ["O", "2i", 0.3093, 0.3473, 0.1943], ["O", "2i", 0.3348, 0.7534, 0.4613], ["O", "2i", 0.4306, 0.2129, 0.982], ["O", "2i", 0.4706, 0.9648, 0.81], ["N", "2i", 0.1351, 0.3713, 0.5855], ["N", "2i", 0.148, 0.4385, 0.7655], ["N", "2i", 0.3337, 0.2264, 0.901], ["N", "2i", 0.3637, 0.2237, 0.4686], ["N", "2i", 0.3662, 0.4808, 0.137], ["N", "2i", 0.4076, 0.8506, 0.6389], ["N", "2i", 0.4096, 0.689, 0.3767], ["N", "2i", 0.4529, 0.0562, 0.2713]], "relaxed_in": "r²SCAN", "starting_structure": "a measured one from the Crystallography Open Database"}, "values": {"filled_shells": {"K 3p": {"electrons_per_atom": 6.0, "centre_eV": -11.7, "lower_mark_eV": -12.0, "upper_mark_eV": -11.4}, "C 2p": {"electrons_per_atom": 2.2, "centre_eV": -5.69, "lower_mark_eV": -10.5, "upper_mark_eV": -0.9}, "O 2p": {"electrons_per_atom": 4.3, "centre_eV": -3.62, "lower_mark_eV": -8.3, "upper_mark_eV": -0.7}, "N 2p": {"electrons_per_atom": 2.6, "centre_eV": -5.08, "lower_mark_eV": -8.8, "upper_mark_eV": -0.9}}, "shares_within_0.3_eV_of_the_valence_band_top_percent": {"O 2p": 45, "N 2p": 35, "C 2p": 18, "the rest": 2}, "shares_within_0.3_eV_of_the_conduction_band_bottom_percent": {"O 2p": 52, "N 2p": 41, "C 2p": 3, "the rest": 3}, "shares_of_the_highest_filled_state_percent": {"N 2p": 66, "O 2p": 24, "C 2p": 8, "the rest": 2}, "shares_of_the_lowest_empty_state_percent": {"O 2p": 57, "N 2p": 39, "C 2p": 1, "the rest": 3}}, "ground_state": {"method": "r²SCAN", "program": "our DFT code", "energy_above_hull_meV_per_atom": 773, "magnetic_order": "none"}, "notes_on_the_results": {"notes": ["What a shell has below the lowest energy that is counted, as in the 2s bands of N, O and F, is left out, so its count can be short. That limit may run through a band here, so the marks and centres of C 2p may depend on it.", "The highest energy at which K 3p holds most of the states is −11.41 eV, with no empty range between that and the next filled states."]}, "run_times": {"this_property": ["Our DFT code, r²SCAN single point with density of states (48 atoms, 48 k-points, 405-point k-mesh for the density of states): 3.2 min on 16 vCPUs (AMD EPYC)."]}}